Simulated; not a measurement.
{"formula": "C6H12N6O8Pt", "space_group": "P2_1/c", "property": "electric field gradients and quadrupole couplings", "method": {"name": "r²SCAN+rVV10", "program": "dft", "known_error": "In our tests on 74 crystals, 83 quadrupole couplings of various elements lay typically 10% from the measured ones, and within 25% four times in five, though small ones can be far off."}, "notes": ["The gradients are for atoms at rest. Vzz is the tensor's principal value of largest size. A coupling is the size of eQVzz/h, for the isotope's tabulated quadrupole moment Q (Stone, IAEA, INDC(NDS)-0833, 2021). A site's number counts its element's sites in the structure's order.", "Spin–orbit coupling is left out, which can move the gradients at and beside Pt. In our tests it moved some heavy elements' by next to nothing, and Bi's in Bi₂Se₃ by over half.", "Our tests had no ²H, and no ¹⁴N in a molecule. Where water or a CH₃, NH₃ or NH₄ group turns, a measured coupling is an average, and can be far smaller.", "The remaining notes are on the crystal's structure and ground state.", "With spin–orbit coupling a gap in r²SCAN+rVV10 is usually too narrow, so it needn't be nearer the real one than the gap without."], "caution": "The crystal's structure or ground state is in some doubt; see the notes after the results.", "structure": {"cell": {"a": 3.376, "b": 14.517, "c": 12.215, "beta": 97.86}, "sites": [["Pt", "2a", 0, 0, 0], ["C", "4e", 0.009, 0.0828, 0.7942], ["C", "4e", 0.1337, 0.5182, 0.2809], ["C", "4e", 0.4199, 0.1926, 0.4922], ["O", "4e", 0.0115, 0.1381, 0.719], ["O", "4e", 0.1066, 0.602, 0.6114], ["O", "4e", 0.1117, 0.5704, 0.3651], ["O", "4e", 0.2394, 0.5437, 0.1933], ["N", "4e", 0.329, 0.105, 0.5113], ["N", "4e", 0.3903, 0.2441, 0.0694], ["N", "4e", 0.4692, 0.7157, 0.1046], ["H", "4e", 0.2191, 0.0896, 0.5825], ["H", "4e", 0.3068, 0.2351, 0.6418], ["H", "4e", 0.2668, 0.0624, 0.4459], ["H", "4e", 0.3548, 0.7205, 0.6134], ["H", "4e", 0.3857, 0.6638, 0.1526], ["H", "4e", 0.5297, 0.1826, 0.0679]], "relaxed_in": "r²SCAN+rVV10", "starting_structure": "a measured one from the Crystallography Open Database"}, "values": {"sites": {"Pt": {"Vzz_1e21_V_per_m2": null}, "C1": {"Vzz_1e21_V_per_m2": 3.3, "asymmetry": 0.59}, "C2": {"Vzz_1e21_V_per_m2": 3.39, "asymmetry": 0.51}, "C3": {"Vzz_1e21_V_per_m2": 2.89, "asymmetry": 0.06}, "O1": {"Vzz_1e21_V_per_m2": -13.7, "asymmetry": 0.15, "isotope": "17O", "quadrupole_coupling_size_MHz": 8.5, "highest_NQR_line_MHz": 2.54}, "O2": {"Vzz_1e21_V_per_m2": 10.4, "asymmetry": 0.36, "isotope": "17O", "quadrupole_coupling_size_MHz": 6.41, "highest_NQR_line_MHz": 1.88}, "O3": {"Vzz_1e21_V_per_m2": 10.2, "asymmetry": 0.39, "isotope": "17O", "quadrupole_coupling_size_MHz": 6.33, "highest_NQR_line_MHz": 1.85}, "O4": {"Vzz_1e21_V_per_m2": -13.4, "asymmetry": 0.24, "isotope": "17O", "quadrupole_coupling_size_MHz": 8.29, "highest_NQR_line_MHz": 2.46}, "N1": {"Vzz_1e21_V_per_m2": -8.29, "asymmetry": 0.35, "Vzz_axis": "at 83° to the line to its nearest atom, an H", "isotope": "14N", "quadrupole_coupling_size_MHz": 4.1, "highest_NQR_line_MHz": 3.43}, "N2": {"Vzz_1e21_V_per_m2": -8.41, "asymmetry": 0.32, "Vzz_axis": "at 83° to the line to its nearest atom, an H", "isotope": "14N", "quadrupole_coupling_size_MHz": 4.16, "highest_NQR_line_MHz": 3.45}, "N3": {"Vzz_1e21_V_per_m2": -7.67, "asymmetry": 0.42, "Vzz_axis": "at 81° to the line to its nearest atom, an H", "isotope": "14N", "quadrupole_coupling_size_MHz": 3.79, "highest_NQR_line_MHz": 3.25}, "H1": {"Vzz_1e21_V_per_m2": 3.26, "asymmetry": 0.19, "isotope": "2H", "quadrupole_coupling_size_MHz": 0.225, "highest_NQR_line_MHz": 0.18}, "H2": {"Vzz_1e21_V_per_m2": 3.5, "asymmetry": 0.19, "isotope": "2H", "quadrupole_coupling_size_MHz": 0.242, "highest_NQR_line_MHz": 0.193}, "H3": {"Vzz_1e21_V_per_m2": 3.61, "asymmetry": 0.19, "isotope": "2H", "quadrupole_coupling_size_MHz": 0.25, "highest_NQR_line_MHz": 0.199}, "H4": {"Vzz_1e21_V_per_m2": 3.26, "asymmetry": 0.19, "isotope": "2H", "quadrupole_coupling_size_MHz": 0.225, "highest_NQR_line_MHz": 0.18}, "H5": {"Vzz_1e21_V_per_m2": 3.16, "asymmetry": 0.19, "isotope": "2H", "quadrupole_coupling_size_MHz": 0.218, "highest_NQR_line_MHz": 0.174}, "H6": {"Vzz_1e21_V_per_m2": 3.53, "asymmetry": 0.18, "isotope": "2H", "quadrupole_coupling_size_MHz": 0.244, "highest_NQR_line_MHz": 0.194}}}, "ground_state": {"method": "r²SCAN+rVV10", "program": "dft", "energy_above_hull_meV_per_atom": 94, "magnetic_order": "none"}, "notes_on_the_results": {"notes": ["In 10²¹ V/m², Vzz comes out as −19.7 (asymmetry 0.68) at Pt. That isn't given as a value, since it's what is left of large parts that cancel, on which our codes have disagreed.", "By Löwdin's projections, N1's p orbital along the axis of Vzz holds 1.68 electrons, and the two across it 1.28 each on average; N2's p orbital along the axis of Vzz holds 1.68 electrons, and the two across it 1.28 each on average; N3's p orbital along the axis of Vzz holds 1.67 electrons, and the two across it 1.29 each on average. These counts move charge from anions to cations, so they compare only between sites with like neighbours, and to about 0.03 electron. In our tests such counts followed large changes of a gradient, but not always those of about 10%.", "The remaining notes are on the crystal's structure and ground state.", "Its volume ends 8% smaller than in the measured structure from which it began. The calculation leaves out thermal and zero-point expansion.", "The ground state's band edges weren't searched for again with spin–orbit coupling, so its gap with that may be too wide.", "In our tests on crystals of molecules, so narrow a gap in r²SCAN+rVV10 was typically 25 to 40% narrower than HSE06's."]}, "run_times": {"this_property": ["r²SCAN+rVV10 single point with electric field gradients (66 atoms, 72 k-points): 12 s on 16 vCPUs (AMD EPYC).", "r²SCAN+rVV10 single point (66 atoms, 72 k-points): 40 s on 16 vCPUs (Intel Xeon).", "Together these used 14 vCPU-minutes."]}}